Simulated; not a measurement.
{"formula": "Pt2AgAu9", "space_group": "P4/mmm", "property": "relaxed structure and formation energy", "method": {"name": "r²SCAN", "program": "dft", "known_error": "On alloys and other crystals with few anions or none in our tests, it missed measured formation enthalpies by 0.05 eV per atom and volumes by 1.5% on average. Its competing phases and elements may have used any of our builds. Put on one zero, their energies agreed within 0.13 meV per atom in nine of ten, but about one magnetic run in fifty ended in another state."}, "notes": ["A learned potential took the relaxation's first steps, and DFT finished it. No distortion of lower symmetry was looked for, except any that an order of spins or orbitals brings, so the crystal may be unstable against one.", "The values with spin–orbit coupling rest on a further run, with no atom moved. All the others leave it out.", "The hull is built from a list of measured and predicted phases of these elements, in the same method. Most of those were relaxed by a learned potential and then loosely by DFT, which in a few left the potential's cell as it was.", "In our tests the cohesive energies of 22 transition metals missed by 0.4 eV per atom on average, and a compound carries its elements' errors in proportion.", "The states at the Fermi level are averaged over about 0.1 eV.", "A label such as Au1 counts that element's sites, in the structure's order.", "The formation energy is relative to fcc Pt, fcc Ag and fcc Au.", "Our list of phases has no other structure of this formula, so none was compared."], "values": {"formation_energy_eV_per_atom": -0.001, "energy_above_hull_meV_per_atom": 20, "cohesive_energy_eV_per_atom": 3.75, "band_gap_eV": 0.0, "states_at_fermi_level_per_eV_per_atom": 0.36, "unenhanced_sommerfeld_coefficient_mJ_per_K2_per_mol_of_atoms": 0.86, "density_g_per_cm3": 18.39, "volume_Å3_per_atom": 17.09, "magnetic_order": "none", "formation_energy_with_spin_orbit_eV_per_atom": 0.0, "band_gap_with_spin_orbit_eV": 0.0, "states_at_fermi_level_with_spin_orbit_per_eV_per_atom": 0.39, "dimensions_of_bonding": 3, "is_polar": false, "nearest_neighbours_Å": {"Au–Au": 2.87, "Pt–Au": 2.87, "Ag–Au": 2.9}, "neighbours": {"Pt": "12 Au (4 at 2.87, 4 at 2.88 and 4 at 2.90 Å) [cuboctahedron]", "Ag": "12 Au (4 at 2.90 and 8 at 2.91 Å) [cuboctahedron]", "Au1": "4 Ag at 2.90 Å and 8 Au at 2.91 Å [cuboctahedron]", "Au2": "4 Pt at 2.87 Å and 8 Au (4 at 2.88 and 4 at 2.90 Å) [cuboctahedron]", "Au3": "8 Au (4 at 2.87 and 4 at 2.88 Å) and 4 Pt at 2.90 Å [cuboctahedron]", "Au4": "8 Au (2 at 2.87, 4 at 2.90 and 2 at 2.91 Å), 2 Pt at 2.88 Å and 2 Ag at 2.91 Å [cuboctahedron]"}, "lowest_mixture_of_other_formulas": [{"formula": "AgAu8", "space_group": "I4/mmm", "share_of_atoms": 0.75, "formation_energy_eV_per_atom": -0.028, "structure_is_from": "Alexandria"}, {"formula": "Pt", "share_of_atoms": 0.167}, {"formula": "Au", "share_of_atoms": 0.083}], "energy_above_that_mixture_meV_per_atom": 20}, "structure": {"cell": {"a": 4.105, "c": 12.165}, "sites": [["Pt", "2g", 0, 0, 0.3354], ["Ag", "1a", 0, 0, 0], ["Au", "1c", 0.5, 0.5, 0], ["Au", "2e", 0, 0.5, 0.5], ["Au", "2h", 0.5, 0.5, 0.3342], ["Au", "4i", 0, 0.5, 0.1693]], "relaxed_in": "r²SCAN", "before_relaxation": {"source": "a calculated one from the Alexandria database", "space_group": "P4/mmm", "cell": {"a": 4.167, "c": 12.113}, "sites": [["Pt", "2g", 0, 0, 0.3351], ["Ag", "1a", 0, 0, 0], ["Au", "1c", 0.5, 0.5, 0], ["Au", "2e", 0, 0.5, 0.5], ["Au", "2h", 0.5, 0.5, 0.3347], ["Au", "4i", 0, 0.5, 0.1696]]}}, "notes_on_the_results": {"notes": ["No lower state came from starting with parallel spins."]}, "run_times": {"relaxation_and_ground_state": ["The learned potential PET-MAD, first guess at the structure, which DFT may not use (12 atoms): 13 s on 4 vCPUs (Intel Xeon).", "r²SCAN single point, 5 runs (12 atoms): from 9 s (50 k-points, spin-polarised) to 21 s (432 k-points) on 4 vCPUs (AMD EPYC), summing to 78 s.", "r²SCAN relaxation (12 atoms, 243 k-points, 6 steps): 10 s on 16 vCPUs (AMD EPYC).", "r²SCAN single point with band energies (12 atoms, 256 k-points, bands at 130 k-points): 14 s on 16 vCPUs (AMD EPYC).", "r²SCAN single point with density of states (12 atoms, 147 k-points, 1,176-point k-mesh for the density of states): 12 s on 16 vCPUs (AMD EPYC).", "r²SCAN+SOC single point with density of states (12 atoms, 147 k-points, 1,176-point k-mesh for the density of states): 30 s on 16 vCPUs (AMD EPYC).", "Together these used 24 vCPU-minutes."]}}